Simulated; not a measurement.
{"formula": "CaIrPtGe2", "space_group": "P4/nmm", "property": "optical response and colour of a metal", "method": {"name": "r²SCAN", "program": "dft", "known_error": "In our tests on 21 metals, its reflectance near 633 nm missed the measured one by 4 percentage points in the median, but by 19 to 28 in copper, TiN and AuAl₂, and in an earlier test by 38 in VN."}, "notes": ["The spectrum is that of independent particles, without local fields or spin–orbit coupling. The free electrons' damping isn't calculated, but taken as 0.1 eV. The transitions between bands are smeared by 0.1 eV, and their lifetimes, which would smooth peaks and dips, are left out.", "A reflectance is a flat surface's at normal incidence, and the colour is that of its mirror reflection in daylight. They and ε are means over polarisations. The film is free-standing and has that mean ε, and the sunlight is AM1.5G. The sphere is far smaller than the wavelength, and a value for a range is a mean over photon energy.", "The lowest plasmon is taken as the first energy at which ε₁ rises through zero with an ε₂ under 2, or under 5 if that zero is sharp. The strongest peak of energy loss can lie far higher. Over 8 eV ε₁ often grazes zero, so the plasmon can be many eV wide, and another zero could have counted. Its energy hasn't been tested against measurement."], "structure": {"origin_choice": 2, "cell": {"a": 4.203, "c": 10.346}, "sites": [["Ca", "2c", 0.25, 0.25, 0.2473], ["Ir", "2a", 0.75, 0.25, 0], ["Pt", "2c", 0.25, 0.25, 0.6327], ["Ge", "2b", 0.75, 0.25, 0.5], ["Ge", "2c", 0.25, 0.25, 0.8739]], "relaxed_in": "r²SCAN", "starting_structure": "a guess, made by putting other elements into another crystal's structure, and relaxing or resizing it with learned potentials"}, "values": {"unscreened_plasma_energy_of_free_electrons_eV": 4.18, "least_unscreened_plasma_energy_over_polarisations_eV": 2.8, "polarisation_of_plasmon_and_onset": "across c", "lowest_plasmon_eV": 14.98, "interband_onset_eV": null, "reflectance_percent": {"450 nm": 49, "550 nm": 53, "633 nm": 57, "650 nm": 58}, "permittivity_at_633_nm": {"ε1": -4.8, "ε2": 17}, "interband_ε2": {"0.5 eV": 32, "0.75 eV": 48, "1 eV": 30, "1.25 eV": 24, "1.5 eV": 30, "2 eV": 17, "3 eV": 8.0, "5 eV": 6.6}, "plasmonic_quality_−ε1/ε2_at_633_nm": 0.28, "colour_CIELAB": {"L*": 79, "a*": -1, "b*": 5, "C*": 5}, "sunlight_absorbed_by_an_opaque_piece_percent": 42, "daylight_through_a_10_nm_film_percent": 28, "width_of_hyperbolic_range_eV": 0.0, "absorption_of_a_small_sphere_in_water_um2_per_um3": {"400 to 700 nm": 22, "700 to 1350 nm": 5.4}, "mean_interband_ε2_from_800_to_2500_nm": 32}, "ground_state": {"method": "r²SCAN", "program": "dft", "energy_above_hull_meV_per_atom": 0, "magnetic_order": "none"}, "notes_on_the_results": {"notes": ["The free electrons' plasma energy is 4.18 eV (4.7 across c and 2.8 along c). The plasmon is given for light polarised across c, where the crystal conducts best. That polarisation's ε₁ first rises through zero at 3.42 eV, but with an ε₂ of 7.7 that is too damped to count as a plasmon. The lowest zero that is sharp, or has little loss, is the plasmon at 14.98 eV.", "Up to 8 eV, the mean ε₂ of the transitions between bands has a local peak of 49 at 0.8 eV. For light polarised across c, the ε₂ of the transitions between bands is already over 1 at 0.3 eV, the lowest energy that is looked at, so no onset is given. A clear window, in which it stays under 1 just above the plasmon, is looked for only where the plasmon lies under 5 eV.", "At 633 nm, by axis, ε is −2.2 + 16i across c and −10 + 20i along c. Depending on the polarisation, it reflects 53% across c and 65% along c, a contrast of 12 points.", "The absorption of a small sphere of it in water has no strong, clear peak between 0.5 and 5 eV, but rises to 52 μm² per μm³ by 5 eV. The sphere's plasmon needs ε₁ near −3.5 and a small ε₂.", "From 0.34 eV to 1.56 eV, ε₁ is negative for one polarisation and positive for another, and that is the widest of several such stretches. But to count as hyperbolic it has to be larger in size than ε₂ in both, and no such range is 0.05 eV wide. Within that stretch it comes nearest at 0.60 eV, where ε is −21 + 42i across c and 23 + 44i along c."]}, "run_times": {"this_property": ["r²SCAN single point with independent-particle optics (10 atoms, 300 k-points, 75-point k-mesh for the optics, 160 bands, k·p interpolation between the k-points): 86 s on 4 vCPUs (AMD EPYC)."]}}